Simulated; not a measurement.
{"formula": "RhPdSn", "space_group": "Pnma", "property": "relaxed structure and formation energy", "method": {"name": "r²SCAN", "program": "dft", "known_error": "On alloys and other crystals with few anions or none in our tests, it missed measured formation enthalpies by 0.05 eV per atom and volumes by 1.5% on average. Its competing phases and elements may have used any of our builds. Put on one zero, their energies agreed within 0.13 meV per atom in nine of ten, but about one magnetic run in fifty ended in another state."}, "notes": ["A learned potential took the relaxation's first steps, and DFT finished it. No distortion of lower symmetry was looked for, except any that an order of spins or orbitals brings, so the crystal may be unstable against one.", "The values with spin–orbit coupling rest on a further run, with no atom moved. All the others leave it out.", "The hull is built from a list of measured and predicted phases of these elements, in the same method. Most of those were relaxed by a learned potential and then loosely by DFT, which in a few left the potential's cell as it was.", "In our tests the cohesive energies of 22 transition metals missed by 0.4 eV per atom on average, and a compound carries its elements' errors in proportion.", "The states at the Fermi level are averaged over about 0.1 eV.", "The formation energy is relative to fcc Rh, fcc Pd (ferromagnetic in r²SCAN, unlike the real metal; the moments lower that metal by about 10 meV per Pd atom) and grey Sn.", "Our list of phases has no other structure of this formula, so none was compared.", "r²SCAN puts grey tin, the reference for Sn, about 0.1 eV per atom too far below white tin, the metal (against the real difference in Mehl et al., arXiv:2010.07168). So a metal's formation energy can be about 0.1 eV too high for each Sn atom, as our fit to measured intermetallics also finds, with a wide scatter. That changes its energy above the hull only where elemental Sn is a competing phase."], "structure": {"cell": {"a": 5.595, "b": 4.314, "c": 8.065}, "sites": [["Rh", "4c", 0.1789, 0.25, 0.0691], ["Pd", "4c", 0.039, 0.25, 0.7195], ["Sn", "4c", 0.2072, 0.25, 0.3979]], "relaxed_in": "r²SCAN", "before_relaxation": {"source": "a calculated one from the Open Quantum Materials Database", "space_group": "Pnma", "cell": {"a": 5.642, "b": 4.329, "c": 8.151}, "sites": [["Rh", "4c", 0.1766, 0.25, 0.0696], ["Pd", "4c", 0.0434, 0.25, 0.7212], ["Sn", "4c", 0.2036, 0.25, 0.3981]]}}, "values": {"formation_energy_eV_per_atom": -0.463, "energy_above_hull_meV_per_atom": 0, "cohesive_energy_eV_per_atom": 4.73, "band_gap_eV": 0.0, "states_at_fermi_level_per_eV_per_atom": 0.58, "unenhanced_sommerfeld_coefficient_mJ_per_K2_per_mol_of_atoms": 1.36, "density_g_per_cm3": 11.19, "volume_Å3_per_atom": 16.22, "magnetic_order": "none", "formation_energy_with_spin_orbit_eV_per_atom": -0.458, "band_gap_with_spin_orbit_eV": 0.0, "states_at_fermi_level_with_spin_orbit_per_eV_per_atom": 0.58, "dimensions_of_bonding": 3, "is_polar": false, "nearest_neighbours_Å": {"Rh–Sn": 2.64, "Pd–Sn": 2.73}, "neighbours": {"Rh": "5 Sn at 2.64 to 2.97 Å, 6 Pd (3 at 2.93, 2 at 3.01 and 1 at 3.08 Å) and 2 Rh at 3.15 Å", "Pd": "5 Sn (2 at 2.73, 1 at 2.76 and 2 at 2.96 Å), 2 Pd at 2.84 Å and 6 Rh (3 at 2.93, 2 at 3.01 and 1 at 3.08 Å)", "Sn": "5 Rh at 2.64 to 2.97 Å and 5 Pd (2 at 2.73, 1 at 2.76 and 2 at 2.96 Å)"}, "shortest_distances_of_other_pairs_Å": {"Sn–Sn": 3.57}, "lowest_mixture_of_other_formulas": [{"formula": "Rh3PdSn2", "space_group": "Pmc2_1", "share_of_atoms": 0.5, "formation_energy_eV_per_atom": -0.418, "structure_is_from": "Alexandria"}, {"formula": "Pd3Sn", "space_group": "Pm-3m", "share_of_atoms": 0.333, "formation_energy_eV_per_atom": -0.5, "structure_is_from": "the Materials Project"}, {"formula": "RhSn", "space_group": "Pnma", "share_of_atoms": 0.167, "formation_energy_eV_per_atom": -0.488, "structure_is_by_analogy": true}], "energy_above_that_mixture_meV_per_atom": -6}, "notes_on_the_results": {"notes": ["The RhSn in the mixture lies 27 meV per atom below a measured form, which is in space group P2_13 (COD 1538742).", "The relaxed crystal is itself among the listed phases, one from OQMD.", "No lower state came from starting with parallel or opposed spins."]}, "run_times": {"relaxation_and_ground_state": ["The learned potential PET-MAD, first guess at the structure, which DFT may not use (12 atoms): 9 s on 4 vCPUs (Intel Xeon).", "r²SCAN single point, 11 runs: from 10 s (12 atoms, 48 k-points, spin-polarised) to 67 s (24 atoms, 90 k-points, spin-polarised, light settings) on 4 vCPUs, summing to 6.2 min.", "r²SCAN relaxation (12 atoms, 210 k-points, 5 steps): 30 s on 16 vCPUs (Intel Xeon).", "r²SCAN single point with band energies (12 atoms, 240 k-points, bands at 212 k-points): 52 s on 4 vCPUs (Intel Xeon 6975P-C).", "r²SCAN single point with density of states (12 atoms, 108 k-points, 864-point k-mesh for the density of states): 25 s on 4 vCPUs (Intel Xeon 6975P-C).", "r²SCAN+SOC single point with density of states (12 atoms, 108 k-points, 864-point k-mesh for the density of states): 2.0 min on 4 vCPUs (Intel Xeon 6975P-C).", "Together these used 47 vCPU-minutes."]}}